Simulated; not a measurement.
{"formula": "Na2NdSmS4", "space_group": "P2/m", "property": "refractive index and optical absorption", "method": {"name": "r²SCAN by independent particles, moved to HSE06's gap, without excitons, local fields, phonons or spin–orbit coupling", "program": "our DFT code", "known_error": "We have no test with 4f electrons held in the core, and in our tests on 54 other crystals with direct gaps over 1.2 eV, it missed the refractive index measured below the gap by 3% on average."}, "notes": ["The 4f electrons of Nd and Sm are held in the core, so every transition from or to them is missing, and the real crystal can absorb light below these onsets.", "The onsets share the error of HSE06's gap. In our tests on six semiconductors with 4f electrons in the core, HSE06's gap was narrower than the measured one, mostly an edge of absorption, by 0.35 eV on average and by up to 0.6.", "The remaining notes are on the crystal's structure and ground state.", "Nd and Sm are calculated as trivalent, with their 4f electrons held in the core, so those moments and levels are left out. Their PAW files are pslibrary's, regenerated with an added f projector that was set by agreement with VASP.", "Sm's empty 4f level may really lie below the conduction band, and narrow the gap.", "The gap in r²SCAN is usually too narrow, unless a real 4f level lies inside it."], "values": {"refractive_index_at_long_wavelengths": 2.24, "electronic_permittivity": 5.02, "refractive_index_at_589_nm": 2.36, "refractive_index_at_589_nm_by_polarisation": {"perpendicular to the bc plane": 2.26, "along b": 2.41, "along c": 2.41}, "birefringence_at_long_wavelengths": 0.124, "birefringence_at_589_nm": 0.153, "abbe_number": 13, "onset_of_direct_absorption_at_1_per_μm_eV": 3.69, "onset_above_band_gap_eV": 0.61, "onset_of_direct_absorption_at_10_per_μm_eV": 3.76, "direct_absorption_at_589_nm_per_μm": 0, "efficiency_of_an_ideal_solar_cell_0.5_μm_thick_by_direct_absorption_percent": 0.5}, "structure": {"cell": {"a": 7.05, "b": 4.094, "c": 7.09, "beta": 109.59}, "sites": [["Na", "1a", 0, 0, 0], ["Na", "1f", 0, 0.5, 0.5], ["Nd", "1e", 0.5, 0.5, 0], ["Sm", "1g", 0.5, 0, 0.5], ["S", "2m", 0.2652, 0, 0.7519], ["S", "2n", 0.2667, 0.5, 0.2586]], "relaxed_in": "r²SCAN", "starting_structure": "a calculated one from the Alexandria database"}, "ground_state": {"method": "r²SCAN", "program": "our DFT code", "energy_above_hull_meV_per_atom": 1, "magnetic_order_without_4f_moments": "none"}, "notes_on_the_results": {"notes": ["Every transition is moved up by 0.54 eV, which makes the least direct gap 3.09 eV, as in HSE06. That is also its band gap, to within 0.02 eV.", "The transition across r²SCAN's least direct gap, at Γ, is forbidden or nearly so: its Kane energy 2|p|²/m is under 0.01 eV. The first transition at that point whose mean Kane energy is 1 eV or more lies 0.64 eV higher.", "Direct absorption that is under 1 per μm, but can still matter in a thick piece, begins at the least direct gap of 3.09 eV.", "The polarisations' onsets lie close together: their spread, from where one reaches 1 per μm to where all do, is 0.01 eV.", "Up to 10 eV, the mean ε₂, smoothed by 0.1 eV, has peaks of 8.1 at 4.4 eV and 10 at 7.0 eV.", "Sunlight (AM1.5G) offers 1.4 mA/cm² above the band gap of 3.08 eV, of which a film 500 nm thick on a mirror, with no reflection at its front, absorbs 0.2. With only the radiative loss of a perfect absorber with that gap, a film's efficiency would be 0.5%."]}, "run_times": {"this_property": ["Our DFT code, HSE06 single point with band energies (8 atoms, 54 k-points, bands at 7 k-points): 53 s on 16 vCPUs (AMD EPYC).", "Our DFT code, r²SCAN single point with independent-particle optics (8 atoms, 96 k-points, 24-point k-mesh for the optics, 78 bands, k·p interpolation between the k-points): 67 s on 4 vCPUs (Intel Xeon).", "Our DFT code, r²SCAN single point with independent-particle optics (8 atoms, 96 k-points, 1 k-point for the optics, 27 empty bands): 18 s on 4 vCPUs (Intel Xeon).", "Together these used 20 vCPU-minutes."]}}